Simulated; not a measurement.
{"formula": "Cu4AgAu", "space_group": "F-43m", "property": "Bader charges", "method": {"name": "r²SCAN, with Bader's analysis of the density", "program": "our DFT code", "known_error": "In our tests on over 100 crystals, our DFT code's and VASP's mean charges of an element differed by 0.01 e in the median, and by about 0.3 e at most, in perchlorates, where our DFT code's match a calculation with all the electrons."}, "notes": ["A Bader charge is not an oxidation state: in a salt it's usually smaller, and in an alloy it also counts how the atoms share the space.", "Our own script averages the atoms' charges, and gives any maximum of the density on a bond between two like atoms of a non-metal or metalloid to those atoms.", "Electrons between the atoms, as in an electride, count as an atom's unless the density has a maximum there.", "The values leave out spin–orbit coupling."], "structure": {"cell": {"a": 6.867}, "sites": [["Cu", "16e", 0.625, 0.625, 0.625], ["Ag", "4a", 0, 0, 0], ["Au", "4c", 0.25, 0.25, 0.25]], "relaxed_in": "r²SCAN", "starting_structure": "a calculated one from the Alexandria database"}, "values": {"mean_charges_e": {"Cu": 0.07, "Ag": 0.12, "Au": -0.38}, "mean_basin_volumes_Å3": {"Cu": 11.5, "Ag": 15.9, "Au": 19.2}}, "ground_state": {"method": "r²SCAN", "program": "our DFT code", "energy_above_hull_meV_per_atom": 64, "magnetic_order": "none"}, "run_times": {"this_property": ["Our DFT code, r²SCAN single point with Bader charges (6 atoms, 10×10×10 k-mesh): 16 s on 4 vCPUs (AMD EPYC)."]}}